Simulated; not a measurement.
{"title": "F• breaking the Ge–Ge dimer bond of (*Ge)₂(*GeF)GeF, on Ge(100)-(2×1), with one F on each dimer atom", "sort": "a radical's attack on a dimer bond", "process": "chemical etching, by neutral molecules or atoms in a vacuum, with no ions, light or solvent", "equation": "(*Ge)₂(*GeF)GeF + F(g) → (*Ge)₂GeF₂ + *GeF•", "notation": "A star marks an atom that is bound to the rest of the solid, a dot a dangling bond, and (g) one molecule or atom in the gas.", "surface": "Ge(100)-(2×1), with one F on each dimer atom. It was made from the H-ended face, with F in place of each H.", "molecules": ["F, fluorine atom"], "series": [{"series": "A radical breaks one of a surface atom's bonds (the surface: Ge(100)-(2×1), with one F on each dimer atom; the site: 1; the bond: to *GeF (a dimer bond); the atom's end groups: F; the atom's bonds to the solid: 3; the atom that the radical attacks: the reacting one)", "what_changes": "the etchant", "here": "F"}, {"series": "A radical breaks one of a surface atom's bonds (the etchant: F; the surface: Ge(100)-(2×1), with one F on each dimer atom; the site: 1; the atom's end groups: F; the atom's bonds to the solid: 3; the atom that the radical attacks: the reacting one; the kind of bond: one to the solid)", "what_changes": "the bond", "here": "to *GeF (a dimer bond)"}, {"series": "A radical breaks one of a surface atom's bonds (the etchant: F; the atom's end groups: F; the atom's bonds to the solid: 3; the atom that the radical attacks: the reacting one; the kind of bond: one to the solid)", "what_changes": "the surface and its site, and where an atom has unlike bonds the one that breaks", "here": "Ge(100)-(2×1), with one F on each dimer atom; site 1; (*Ge)₂(*GeF)GeF; bond to *GeF (a dimer bond)"}, {"series": "A radical breaks one of a surface atom's bonds (the etchant: F; the surface: Ge(100)-(2×1), with one F on each dimer atom; the site: 1; the atom's end groups at first: F; the atom that the radical attacks: the reacting one; the kind of bond: one to the solid; the earlier steps' gas: F₂)", "what_changes": "the number of earlier steps on that atom, and where an atom has unlike bonds the one that breaks", "here": "0, (*Ge)₂(*GeF)GeF, bond to *GeF (a dimer bond)"}, {"series": "A radical breaks one of a surface atom's bonds (the etchant: X; the surface: Ge(100)-(2×1), with one X on each dimer atom; the site: 1; the bond: to *GeX (a dimer bond); the atom's end groups: X; the atom's bonds to the solid: 3; the atom that the radical attacks: the reacting one)", "what_changes": "the halogen X", "here": "F"}], "method": {"slab": "The slab was cut from the bulk crystal, with 7 atomic layers and an H-capped back. The lowest 2 layers and their H are held. For this record DFT relaxed all but the 32 held atoms of the slab's 80 (Ge₅₆H₁₆F₈), in a periodic cell of 11.31 by 11.31 Å at 90° (1.28 nm²) that is 25 Å high.", "dft": "Plane-wave PAW DFT, with a cutoff of 570 eV (around which the plane waves fade out), a 2×2 mesh of k-points shifted from Γ by 0.5 and 0.5 of a step, Gaussian smearing of 0.01 eV and a dipole correction. Each gas is one molecule in a box, at the same cutoff. Structures were converged on r²SCAN+rVV10's own forces, to 0.03 eV/Å unless a doubt says otherwise, by our optimiser, in which a learned potential only chooses the next point. Each energy is then a single point with a search for lower electronic states, magnetic ones included. The values in HSE06-D3(BJ), rev-vdW-DF2 and RPBE are such single points on r²SCAN+rVV10's structures, and not those methods' own minima or saddles. RPBE has no dispersion term, so can put a state that dispersion binds, as it does a large adsorbed molecule, far too high.", "search": "Paths were searched with the potential PET-MAD (PET-MAD-S 1.6, learned from r²SCAN without spin), with D3(BJ) added. From 1 choice of reacting atoms it relaxed 96 poses with the bonds half made, tried to climb from 4 of them to saddles, and drove the bonds from 10 other starts, and found 13 paths, repeats included. The lowest paths, if any, were then tried in DFT. A lower path, or another reaction altogether, may exist. Any barrier between the gas and the path's start wasn't searched for in DFT. Beside those counts, a second search from 23 new starts, with another learned potential, offered DFT two further paths. Paths that begin after some other reaction were refused. The lowest product was also sought by a second search, from new starts. Products with no other broken bond were also sought from every side of the bond. DFT's best path from those searches began with the radical already bound, with its top at -2.97 eV from the reactants apart in r²SCAN+rVV10. In a further try DFT led the etchant to the bond along 5 open lines, which PET-MAD had helped to choose. On a line, one of the etchant's atoms was held near points 0.2 Å apart while the rest relaxed roughly, and was then let go. Saddles were sought freely from the humps of any line that ended as asked. Of 5 starts, 2 gave the step's new bonds with no other change, and 3 took the etchant to another atom or bond. The path that is given came from that try.", "clusters": "A value “on a cluster” is the slab's in HSE06-D3(BJ), plus the named method's less HSE06-D3(BJ)'s on H12F3Ge9, which is cut from each structure around the reacting atoms, with H on its 12 cut bonds. A gas is its own cluster. Those runs are the DFT code's, all-electron and scalar-relativistic, with the functionals in x2c-TZVPPall with added diffuse functions, and with no counterpoise correction. Whatever the cluster leaves out, such as most of a molecule's binding by dispersion, stays the hybrid's. As a test of the cut, the change from r²SCAN+rVV10 to HSE06-D3(BJ) in the reaction energy differs by 0.09 eV between cluster and slab, or 2% of that value.", "zero_point_terms": "They are harmonic, from the vibrations of 9 atoms at and around the reacting bonds, with all the others held.", "warnings": "The optimiser's points go through the program's interface for dynamics, which can warn of a trajectory's energy whenever the search jumps to an unrelated structure. A real change of electronic state at a given structure shows against its single point, and is then listed as a doubt."}, "known_errors": ["For five abstractions of H from silanes and germane by H or Br atoms in the gas, whose measured activation energies are 0.03 to 0.22 eV, r²SCAN+rVV10 and HSE06-D3(BJ) gave no barrier, and CCSD(T) on r²SCAN+rVV10's paths was 67% too low, so all missed our mark. The highest step of one atom's removal didn't predict the measured activation energies of eight whole etches of Si and SiO₂, and missed our mark. Three of those, all by halogens or their atoms, had a stage for which no path to a stable product was found, and the other five were off by 0.8 eV on average (about 80%).", "In a random 44 steps with a whole barrier, a harder search from another seed moved that by a mean 0.04 eV (3%), and lowered no highest saddle by over 0.05 eV, but in two it found only a barrier 0.3 or 0.5 eV (5 or 48%) higher. Of eight with a partial or stray path, it lowered one by 1.05 eV (75% of those barriers' mean). Of 11 with no barrier, it gave a saddle in one. ", "Energies are electronic ones, extrapolated to no smearing, with no zero-point, thermal or entropy terms and no spin–orbit coupling. They hold for this slab and coverage, and the slab's size wasn't varied for this case."], "doubts": ["Semilocal DFT spreads an unpaired electron too widely, which usually lowers a radical's barriers, and can remove them."], "reacting_bonds": {"mechanism_searched": "The radical binds to the reacting Ge atom, and the bond parts. An attack on the bond's other atom is another step.", "site_and_mechanism": "directly", "bonds_to_form": ["Ge49–F81"], "bonds_to_break": ["Ge49–Ge52"]}, "outcome": "No barrier was found along this path. DFT followed it to the reacted state. It starts 0.12 eV below the reactants apart, with the gas's nearest atom 3.1 Å from one of the surface's. The etchant was led in along one line, and was let go 2.1 Å from the atom at which it was aimed. From any point to a later one the energy rose by no more than 0.01 eV. On that line the radical first bound to the bond's other atom, and was led on from there. A free one would probably rest there, and the barrier onward from there isn't given.", "values": [{"quantity": "barrier from the path's start to its end, for a radical that is led past another atom"}, {"quantity": "reaction energy", "definition": "The energy of the path's end less that of the reactants apart. It's negative where the step releases energy. The product is the minimum in which this path ends, and may not be the lowest.", "eV": {"r²SCAN+rVV10": -3.74, "HSE06-D3(BJ)": -3.45, "rev-vdW-DF2": -3.93, "RPBE": -3.29, "ωB97M-V on a cluster": -3.65}, "agreement": "The slab's 3 methods with dispersion agree on the sign, and span 0.48 eV, or 13% of r²SCAN+rVV10's value. RPBE, without dispersion, has the same sign as r²SCAN+rVV10.", "zero_point_term_to_add_eV": {"r²SCAN+rVV10": 0.04}}], "notes": ["A separate search over sites and conformers found no product of this equation alone that lies more than 0.05 eV below this path's."], "states": {"about": "All of these are r²SCAN+rVV10's, unless a key names another method. An atom's number is its place in the cell, and a bonded neighbour is any atom within about 1.3 times the sum of the covalent radii, which at a saddle can be a mere contact. Energies count from the surface before the step, with any arriving gas far away. Bader's charges are left out where their basins were doubtful, and on a slab with covalent bonds between like atoms, where their signs can mislead. Löwdin's are on another scale, and are too positive by the electrons that their orbitals miss, as their mean shows. Atoms' moments are Hirshfeld's. A slab's gap and edges are those of the whole thin slab at its k-points, surface states and underside included, so they aren't the material's own. Those points omit Γ, so they can overstate even the slab's gap, and serve only to compare states. The dipole is the whole cell's, and is positive where its positive end is on top.", "in_order": [{"state": "the surface before the step", "is": "a minimum", "lengths_Å": {"Ge49–Ge52": 2.52}, "bonded_neighbours_Å": {"Ge49": "F73 1.73, Ge41 2.44, Ge42 2.44, Ge52 2.52", "Ge52": "F76 1.73, Ge44 2.44, Ge45 2.44, Ge49 2.52"}, "loewdin_charges_e": {"Ge49": 0.61, "Ge52": 0.61, "mean of all atoms": 0.03}, "gap_eV": {"r²SCAN+rVV10": 1.36, "HSE06-D3(BJ)": 1.79}, "band_edges_from_the_vacuum_eV": {"r²SCAN+rVV10": {"highest_filled": -7.26, "lowest_empty": -5.89}, "HSE06-D3(BJ)": {"highest_filled": -7.58, "lowest_empty": -5.79}}, "dipole_e_Å": -1.73}, {"state": "the arriving gas", "is": "an atom of F", "bonded_neighbours_Å": {"F81": "none"}, "loewdin_charges_e": {"F81": 0.0, "mean of all atoms": 0.0}, "moments_muB": {"molecule": 1.0, "F81": 1.0}}, {"state": "the path's start", "is": "no minimum, but the outer end of the line along which the etchant was led", "energy_eV": -0.12, "lengths_Å": {"Ge49–F81": 4.21, "Ge49–Ge52": 2.52}}, {"state": "the path's end", "is": "a minimum", "energy_eV": -3.74, "lengths_Å": {"Ge49–F81": 1.76, "Ge49–Ge52": 4.14}, "bonded_neighbours_Å": {"Ge49": "F73 1.73, F81 1.76, Ge42 2.42, Ge41 2.42", "Ge52": "F76 1.80, Ge44 2.48, Ge45 2.48", "F81": "Ge49 1.76"}, "loewdin_charges_e": {"Ge49": 1.09, "Ge52": 0.64, "F81": -0.47, "mean of all atoms": 0.03}, "moments_muB": {"cell": 1.0, "Ge52": 0.48}, "gap_eV": {"r²SCAN+rVV10": 0.72, "HSE06-D3(BJ)": 1.1}, "dipole_e_Å": -1.57}]}, "structures": {"about": "Positions in Å of the reacting groups and the atoms that hold them, with the vacuum along +z. The minima and saddles are r²SCAN+rVV10's. The slab is periodic in its plane, so two bonded atoms may be printed a cell apart.", "the path's start": "Ge41 4.30 4.19 14.01; Ge42 7.13 7.02 14.01; Ge44 7.02 1.47 14.02; Ge45 9.84 4.29 14.02; Ge49 6.18 5.14 15.25; Ge52 7.96 3.35 15.26; F73 5.72 5.60 16.85; F76 8.43 2.89 16.86; F81 6.51 3.83 19.24", "the path's end": "Ge41 4.22 4.17 13.96; Ge42 7.15 7.09 13.96; Ge44 7.03 1.47 14.01; Ge45 9.84 4.29 14.01; Ge49 5.68 5.63 15.22; Ge52 8.60 2.71 15.47; F73 4.71 6.60 16.28; F76 9.87 1.44 15.46; F81 6.68 4.64 16.26"}, "run_times": ["r²SCAN+rVV10 relaxation, with the learned potential PET-MAD choosing the steps, 7 runs (80 to 81 atoms): 45 to 3,950 s each on 16 vCPUs (AMD EPYC, Intel Xeon).", "r²SCAN+rVV10 single point, with a search for lower electronic states, 12 runs (80 to 81 atoms): 99 to 1,662 s each on 16 vCPUs (AMD EPYC, AMD EPYC 9755, Intel Xeon, Intel Xeon 6975P-C).", "search for the step's paths with the learned potential PET-MAD and D3(BJ) (81 atoms): 1,008 s on 16 vCPUs (AMD EPYC).", "starts for a second search with the learned potential PET-MAD and D3(BJ) (81 atoms): 79 s on 8 vCPUs (Intel Xeon).", "searches for saddles and their ends with a learned potential, and not DFT (81 atoms): 136 s on one shared H100.", "single points on a second search's paths with the learned potential PET-MAD and D3(BJ) (81 atoms): 87 s on 4 vCPUs (Intel Xeon).", "r²SCAN+rVV10 relaxation of a molecule in the DFT code, with the learned potential PET-MAD choosing the steps (1 atoms): 19 s on 8 vCPUs (AMD EPYC).", "r²SCAN+rVV10 single point of a molecule in the DFT code, with a search for lower electronic states (1 atoms): 22 s on 8 vCPUs (AMD EPYC).", "r²SCAN+rVV10 search for saddles and their ends in the DFT code, with the learned potential PET-MAD choosing the steps (81 atoms): 12,123 s on 16 vCPUs (Intel Xeon).", "search for the lowest product with the learned potential PET-MAD and D3(BJ) (81 atoms): 158 s on 16 vCPUs (AMD EPYC).", "first guesses at the step's saddles with the learned potential PET-MAD and D3(BJ) (81 atoms): 105 s on 16 vCPUs (AMD EPYC).", "relaxations with a learned potential, and not DFT (81 atoms): 29 s on one shared H100.", "checks of the proposed structures with the learned potential PET-MAD and D3(BJ) (81 atoms): 14 s on 8 vCPUs (AMD EPYC).", "rev-vdW-DF2 single point of a molecule in the DFT code, with a search for lower electronic states (1 atoms): 17 s on 8 vCPUs (AMD EPYC).", "RPBE single point of a molecule in the DFT code, with a search for lower electronic states (1 atoms): 8 s on 8 vCPUs (AMD EPYC).", "HSE06-D3(BJ) single point of a molecule in the DFT code, with a search for lower electronic states (1 atoms): 10 s on 8 vCPUs (AMD EPYC).", "rev-vdW-DF2 single point, with a search for lower electronic states, 2 runs (80 to 81 atoms): 166 to 195 s each on 16 vCPUs (AMD EPYC).", "RPBE single point, with a search for lower electronic states, 2 runs (80 to 81 atoms): 113 to 435 s each on 16 vCPUs (Intel Xeon, Intel Xeon 6975P-C).", "HSE06-D3(BJ) single point, with a search for lower electronic states, 2 runs (80 to 81 atoms): 24 to 34 s each on one H100.", "rev-vdW-DF2 single points on 3 structures in the DFT code, with a search for lower electronic states (81 atoms): 1,325 s on 16 vCPUs (Intel Xeon).", "RPBE single points on 3 structures in the DFT code, with a search for lower electronic states (81 atoms): 467 s on 16 vCPUs (Intel Xeon).", "HSE06-D3(BJ) single points on 3 structures in the DFT code, with a search for lower electronic states (81 atoms): 73 s on one H100.", "r²SCAN+rVV10 force constants by finite differences in the DFT code, 5 runs (80 to 81 atoms): 787 to 3,464 s each on 16 vCPUs (AMD EPYC, Intel Xeon).", "r²SCAN+rVV10 force constants by finite differences in the DFT code (1 atoms): 24 s on 8 vCPUs (AMD EPYC).", "search for open lines to the bond with the learned potential PET-MAD and D3(BJ) (81 atoms): 539 s on 16 vCPUs (Intel Xeon).", "r²SCAN+rVV10 search for a direct attack in the DFT code, with the learned potential PET-MAD choosing the steps, 5 runs (81 atoms): 8,106 to 13,978 s each on 16 vCPUs (Intel Xeon).", "search for an intact product with the learned potential PET-MAD and D3(BJ) (81 atoms): 194 s on 16 vCPUs (Intel Xeon).", "single points of a molecule or a capped cluster in HSE06-D3(BJ), ωB97M-V, r²SCAN+rVV10, in a triple-zeta basis, in the DFT code, 2 runs (23 to 24 atoms): 47 to 65 s each on 16 vCPUs (AMD EPYC, Intel Xeon 6975P-C).", "single points of a molecule or a capped cluster in HSE06-D3(BJ), ωB97M-V, r²SCAN+rVV10, in a triple-zeta basis, in the DFT code (1 atoms): 3 s on 8 vCPUs (AMD EPYC)."]}